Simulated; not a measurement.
{"formula": "Sr3Fe3TaSi2O14", "space_group": "P321", "property": "lattice thermal conductivity", "of": {"temperature_K": 600}, "method": {"name": "the phonons' Boltzmann equation with three-phonon, four-phonon and isotope scattering but none by spins, and wave-like tunnelling between branches, on forces from r²SCAN+U", "program": "The DFT code, phono3py 4.13 and FourPhonon 1.3, with our own scripts for the force constants", "known_error": "In our tests near 300 K, some in PBEsol, crystals that were too anharmonic for this method or had imaginary modes came out at 0.3 to 4 times the measured value."}, "notes": ["The crystal is taken as perfectly ordered, and any mixing of its elements on one kind of site, as in a solid solution, would usually lower the conductivity, and greatly if their masses differ widely.", "An element's sites are numbered in the order in which the structure lists them.", "Wavevectors q are in the reciprocal axes of the conventional cell.", "The values leave out spin–orbit coupling.", "The remaining notes are on the crystal's structure and ground state.", "In our tests on oxides, the gap in r²SCAN with a U missed measured ones by 0.5 eV on average, and was about as often too wide as too narrow.", "r²SCAN+U can choose the wrong magnetic order, or give one to a crystal that really has none."], "caution": "Some of these results are doubtful; see the notes after them.", "values": {"conductivity_W_per_m_K": null}, "structure": {"cell": {"a": 8.33, "c": 5.141}, "sites": [["Sr", "3e", 0.43, 0, 0], ["Fe", "3f", 0.751, 0, 0.5], ["Ta", "1a", 0, 0, 0], ["Si", "2d", "1/3", "2/3", 0.4606], ["O", "2d", "1/3", "2/3", 0.7718], ["O", "6g", 0.0859, 0.2191, 0.77], ["O", "6g", 0.1671, 0.6922, 0.3288]], "relaxed_in": "r²SCAN+U (U = 2.5 eV on Fe)", "starting_structure": "a calculated one from the Materials Cloud three-dimensional crystals database, as copied in the data set Massive Atomic Diversity"}, "ground_state": {"method": "r²SCAN+U", "program": "dft", "energy_above_hull_meV_per_atom": 10, "magnetic_order": "ferrimagnetic", "kind_of_order_is_decided_in_this_method": false}, "notes_on_the_results": {"notes": ["The conductivity isn't settled, since at 600 K the calculated widths of its phonons are on average 9.1% of their frequencies, and we trust this perturbation theory only up to 8%. The fitted force constants give no imaginary phonon.", "The solution itself came to 1.09 W/(m K), as a mean over directions. That and the figures below may be far off, and count as no values. In our tests, crystals that were too anharmonic mostly came out at 0.4 to 0.9 times their measured conductivities, but CuI at 4 times. The force constants were fitted to the forces in 62 randomly displaced supercells, with Born charges found by perturbation theory with PBEsol+U, on the crystal as relaxed in that, with a U of 3.5 eV on Fe.", "By direction, the solution came to 1.01 W/(m K) in the plane of a and b, and 1.24 along c.", "The forces are those of the ferrimagnetic state that was calculated, at 0 K. Its spins then have less symmetry than the crystal, so the fit averages the force constants over their domains, and misses the harmonic forces by 0.3%. Heat that the spins carry is left out, and so is their scattering of phonons. That scattering would lower the lattice's part, above all where the spins are disordered. In our test at 300 K, MnF₂, MnO and MnTe, and NiO and Fe₂O₃ with a U, came out at 0.7 to 1.4 times their measured conductivities, but Cr₂O₃ at 3.4 times.", "The heat capacity is 2.80 MJ/(m³ K). In displacements as large as classical thermal motion's, the cubic forces are 23% of the harmonic ones. The strongest bonds set that figure, which says little of a loosely held atom. Over all the modes, most of which carry little heat, the phonons' widths are on average 9.1% of their frequencies. Four-phonon collisions make 24% of the scattering of those that carry the heat.", "Half of the heat is carried by phonons below 65 cm⁻¹, and nine tenths below 557, in a spectrum that reaches 1014 and whose widest gap runs from 688 to 784. Half is carried by free paths of over 0.86 nm, in modes that hold 2.2% of the heat capacity. Half is carried by phonons that are faster than 2.0 km/s, and half by those that live longer than 0.56 ps. These medians follow whichever modes still carry the heat, so more scattering can raise them.", "By frequency, in steps of 100 cm⁻¹ from zero, the shares of the heat are 60, 13, 11, 3, 2, 5 and 4%, with 3% above 700. By branch, counted from the lowest at each wavevector, the first 6 carry 20, 22, 6, 4, 2 and 1%, and the other 63 together 44%.", "These are the 8 modes with the largest shares of the heat on this mesh of 225 wavevectors, each with its number of equivalent wavevectors, its frequency, speed and lifetime, and their joint share: branch 2 at q = (1/5, 0, 0), ×6, 26 cm⁻¹, 2.6 km/s, 4.1 ps, 5.6%; branch 1 at q = (1/5, 0, 0), ×6, 23 cm⁻¹, 2.5 km/s, 3.5 ps, 4.2%; branch 1 at q = (0, 0, 1/9), ×2, 19 cm⁻¹, 3.1 km/s, 7.3 ps, 3.7%; branch 2 at q = (1/5, 0, 1/9), ×6, 34 cm⁻¹, 2.8 km/s, 2.6 ps, 3.3%; branch 2 at q = (0, 1/5, 1/9), ×6, 33 cm⁻¹, 2.4 km/s, 3.1 ps, 3.0%; branch 2 at q = (0, 0, 1/9), ×2, 23 cm⁻¹, 2.8 km/s, 6.1 ps, 2.5%; branch 1 at q = (1/5, 0, 1/9), ×6, 33 cm⁻¹, 2.4 km/s, 2.8 ps, 2.5%; branch 4 at q = (0, 1/5, 1/9), ×6, 63 cm⁻¹, 4.2 km/s, 0.81 ps, 2.4%. The modes nearest Γ also stand for the longer waves that the mesh misses, so their shares, and those of the lowest frequencies, depend on the mesh. The four-phonon rates are sampled at random, so the lifetime and share of a mode that is scattered mostly that way can be far off.", "It would be 15% higher without four-phonon scattering, the same with one isotope of each element, and the same by relaxation times, which treat every collision as resisting the flow. Tunnelling between modes gives 69% of it, or 0.74 W/(m K), which is left out of the shares of the heat above. Our own correction for the longest sound waves, which phono3py's mesh samples poorly, gives 4% of the conductivity. In grains of 100 nm, whose walls scatter every phonon, it is 1.07 W/(m K), or 98% as much. Of the heat in those grains, tunnelling aside, half is carried below 75 cm⁻¹ and nine tenths below 564, and the lowest three branches carry 47%. With the bulk crystal's tunnelling, the conductivity within such a grain is 1.00 W/(m K) along a, 1.00 along b and 1.21 along c. Tunnelling isn't calculated again for the mean values without four-phonon scattering, with one isotope of each element and in grains, but is held at 0.74 W/(m K).", "By the fitted force constants, the lowest optical mode at Γ is 50 cm⁻¹, with 70% of its kinetic energy on O (38% on O3 and 31% on O2) and 24% on Sr; and the lowest mode of the waves that double the cell, at M, is 45 cm⁻¹, moving the atoms mostly along c, with 42% of its kinetic energy on O (39% on O2), 39% on Ta and 11% on Fe.", "At 600 K its phonons are strongly damped. Heat then also shifts their frequencies, which is left out, and can change the value by a third or more.", "A separate calculation of its harmonic spectrum, by frozen waves, found no imaginary mode at its own wavevectors.", "The remaining notes are on the crystal's structure and ground state.", "The magnetic order is undecided, since most of the net moment is that of Fe spins, alone or in chains or layers, on which the other spins' couplings largely cancel, and no order was obtained that differs only in that these alternate.", "A non-collinear magnetic order, of which none was calculated, is likely to be lower.", "In its magnetic order, a distortion shifts atoms by up to 0.01 Å, which is averaged out in the structure that is given."]}, "run_times": {"this_property": ["Drawing of randomly displaced supercells: 2 s on 4 vCPUs (AMD EPYC).", "r²SCAN+U single point, 66 runs (spin-polarised): from 16 s (92 atoms, 2 k-points) to 76 s (115 atoms, 2×2×2 k-mesh) on 16 vCPUs (AMD EPYC), summing to 36 min.", "PBEsol+U single point (23 atoms, 32 k-points, spin-polarised): 28 s on 4 vCPUs (AMD EPYC).", "PBEsol+U single point (23 atoms, 120 k-points, spin-polarised): 21 s on 16 vCPUs (AMD EPYC).", "PBEsol+U relaxation (23 atoms, 32 k-points, spin-polarised, 6 steps): 17 s on 16 vCPUs (AMD EPYC).", "PBEsol+U single point with band energies, 2 runs (23 atoms, 120 k-points, spin-polarised): 28 s (bands at 33 k-points) and 65 s (bands at 90 k-points) on 16 vCPUs.", "PBEsol+U DFPT permittivity and Born charges with their ground state (23 atoms, 48 k-points, 360-point k-mesh for the field's response in a reduced basis, spin-polarised): 9.7 min on 32 vCPUs (AMD EPYC).", "phono3py and FourPhonon, phonon Boltzmann transport with three-phonon scattering and randomly sampled four-phonon processes, after a fit of force constants to given forces (23 atoms, 225 three-phonon q-points): 2.7 min on 16 vCPUs (Intel Xeon).", "Together these used 16 vCPU-hours."]}}